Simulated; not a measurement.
{"formula": "Ba2MnNbO6", "space_group": "I4/mmm", "property": "lattice thermal conductivity", "of": {"temperature_K": 600}, "method": {"name": "the phonons' Boltzmann equation with three-phonon, four-phonon and isotope scattering but none by spins, and wave-like tunnelling between branches, on forces from r²SCAN+U", "program": "The DFT code, phono3py 4.13 and FourPhonon 1.3, with our own scripts for the force constants", "known_error": "In our test of r²SCAN near 300 K on 7 crystals with such strongly damped phonons, it was typically a factor of 1.4 from the measured value, and mostly too low. None of those was a metal or a magnet, or held hydrogen."}, "notes": ["The crystal is taken as perfectly ordered, and any mixing of its elements on one kind of site, as in a solid solution, would usually lower the conductivity, and greatly if their masses differ widely.", "The conductivity is a mean over directions, for the perfect lattice as it is at 0 K, whether or not that survives to this temperature.", "The force constants were fitted to the forces in 44 randomly displaced supercells, with Born charges found by perturbation theory with PBEsol+U, on the crystal as relaxed in that, with a U of 3.9 eV on Mn.", "The strongest bonds set the cubic forces' share, which says little of a loosely held atom.", "The carriers' medians are weighted by the heat that each mode carries, and that of the free path needn't be the product of the other two. These medians follow whichever modes still carry the heat, so more scattering can raise them.", "Branches are counted from the lowest at each wavevector.", "The phonons' mesh has 810 wavevectors, and a listed mode's share of the heat is that of all its equivalent wavevectors together. The modes nearest Γ also stand for the longer waves that the mesh misses, so their shares, and those of the lowest frequencies, depend on the mesh.", "Tunnelling between branches is in the conductivity, and is left out of the shares of the heat and of the medians.", "The heat capacity and the diffusivity too are the vibrations' alone.", "Wavevectors q are in the reciprocal axes of the conventional cell.", "The remaining notes are on the crystal's structure and ground state.", "In our tests on oxides, the gap in r²SCAN with a U missed measured ones by 0.5 eV on average, and was about as often too wide as too narrow.", "r²SCAN+U can choose the wrong magnetic order, or give one to a crystal that really has none."], "caution": "Some of these results are doubtful; see the notes after them.", "structure": {"cell": {"a": 5.6, "c": 8.588}, "sites": [["Ba", "4d", 0, 0.5, 0.25], ["Mn", "2a", 0, 0, 0], ["Nb", "2b", 0, 0, 0.5], ["O", "4e", 0, 0, 0.2709], ["O", "8h", 0.2458, 0.2458, 0]], "relaxed_in": "r²SCAN+U (U = 1.7 eV on Mn)", "starting_structure": "a calculated one from the Materials Project"}, "values": {"conductivity_W_per_m_K": 3.3, "conductivity_by_axis_W_per_m_K": {"a": 3.7, "b": 3.7, "c": 2.5}, "isotopically_pure_conductivity_W_per_m_K": 3.3, "conductivity_in_100_nm_grains_W_per_m_K": 2.8, "conductivity_by_axis_within_one_100_nm_grain_W_per_m_K": {"a": 3.1, "b": 3.1, "c": 2.2}, "frequency_below_which_heat_is_carried_in_100_nm_grains_cm-1": {"50%": 105, "90%": 342}, "percent_of_heat_by_the_lowest_three_branches_in_100_nm_grains": 49, "lattice_thermal_diffusivity_mm2_per_s": 1.1, "isochoric_heat_capacity_MJ_per_m3_K": 2.91, "heat_carriers": {"median_free_path_nm": 7.7, "median_speed_km_per_s": 3.1, "median_lifetime_ps": 2.9, "percent_of_heat_capacity_that_carries_half_the_heat": 1.2}, "frequency_below_which_heat_is_carried_cm-1": {"50%": 83, "90%": 310}, "percent_of_heat_by_frequency_cm-1": {"0 to 50": 29, "50 to 100": 29, "100 to 150": 7, "150 to 200": 15, "200 to 250": 7, "250 to 300": 3, "300 to 350": 3, "350 to 400": 3, "over 400": 5}, "percent_of_heat_by_branch": {"1": 15, "2": 22, "3": 21, "4": 2, "5": 2, "6": 2, "7 to 30": 36}, "modes_that_carry_the_most_heat": [{"branch": 3, "at": "q = (1/9, 0, 0)", "equivalent_wavevectors": 4, "frequency_cm-1": 45, "speed_km_per_s": 6.6, "lifetime_ps": 15, "percent_of_heat": 5.9}, {"branch": 2, "at": "q = (1/9, 0, 0)", "equivalent_wavevectors": 4, "frequency_cm-1": 25, "speed_km_per_s": 3.7, "lifetime_ps": 33, "percent_of_heat": 4.3}, {"branch": 3, "at": "q = (1/9, 0, 1/5)", "equivalent_wavevectors": 8, "frequency_cm-1": 62, "speed_km_per_s": 5.9, "lifetime_ps": 5.6, "percent_of_heat": 3.5}, {"branch": 1, "at": "q = (1/9, 0, 0)", "equivalent_wavevectors": 4, "frequency_cm-1": 24, "speed_km_per_s": 3.5, "lifetime_ps": 23, "percent_of_heat": 2.7}, {"branch": 3, "at": "q = (1/9, 1/9, 1/5)", "equivalent_wavevectors": 8, "frequency_cm-1": 74, "speed_km_per_s": 5.4, "lifetime_ps": 5.4, "percent_of_heat": 2.4}, {"branch": 2, "at": "q = (1/9, 0, 1/5)", "equivalent_wavevectors": 8, "frequency_cm-1": 37, "speed_km_per_s": 3.4, "lifetime_ps": 11, "percent_of_heat": 2.3}, {"branch": 2, "at": "q = (1/9, 1/9, 0)", "equivalent_wavevectors": 4, "frequency_cm-1": 37, "speed_km_per_s": 3.7, "lifetime_ps": 19, "percent_of_heat": 2.2}, {"branch": 3, "at": "q = (1/9, 1/9, 0)", "equivalent_wavevectors": 4, "frequency_cm-1": 61, "speed_km_per_s": 5.9, "lifetime_ps": 7.4, "percent_of_heat": 2.1}], "heat_capacity_weighted_anharmonic_linewidth_percent_of_frequency": 4.6, "cubic_forces_at_classical_thermal_displacements_percent_of_harmonic": 21, "four_phonon_percent_of_heat_carrying_phonons_scattering": 14, "tunnelling_percent_of_conductivity": 16}, "ground_state": {"method": "r²SCAN+U", "program": "dft", "energy_above_hull_meV_per_atom": 1, "magnetic_order": "antiferromagnetic"}, "notes_on_the_results": {"notes": ["The forces are those of the antiferromagnetic state that was calculated, at 0 K. Its spins or orbitals then have less symmetry than the crystal, so the fit averages the force constants over their domains, and misses the harmonic forces by 1.5%. Heat that the spins carry is left out, and so is their scattering of phonons. That scattering would lower the lattice's part, above all where the spins are disordered. In our test at 300 K, MnF₂, MnO and MnTe, and NiO and Fe₂O₃ with a U, came out at 0.7 to 1.4 times their measured conductivities, but Cr₂O₃ at 3.4 times.", "The conductivity would be 15% higher without four-phonon scattering, and 1% lower in the relaxation-time approximation.", "Our own correction for the longest sound waves, which phono3py's mesh samples poorly, gives 11% of the conductivity.", "The grains' walls are taken to scatter every phonon. The conductivity in grains includes 0.52 W/(m K) of tunnelling, which was calculated again with the walls' scattering added to the modes' widths. The values by axis within one grain include tunnelling.", "Tunnelling isn't calculated again for the mean values without four-phonon scattering and with one isotope of each element, but is held at 0.51 W/(m K).", "By the fitted force constants, the lowest optical mode at Γ is 111 cm⁻¹, moving the atoms mostly along c, with 100% of its kinetic energy on Ba; and the lowest mode of the waves that double the cell, at q = (1/2, 1/2, 0), is 82 cm⁻¹, moving the atoms mostly along c, with 84% of its kinetic energy on Ba and 16% on Nb. A mode can be low because its atoms are heavy, so these shares needn't show which atom is held most loosely.", "At 600 K its phonons are strongly damped. Heat then also shifts their frequencies, which is left out, and can change the value by a third or more.", "A separate calculation of its harmonic spectrum, by frozen waves, found no imaginary mode at its own wavevectors."]}, "run_times": {"this_property": ["Drawing of randomly displaced supercells: 2 s on 4 vCPUs (AMD EPYC).", "r²SCAN+U single point, 48 runs (spin-polarised): from 17 s (80 atoms, 4 k-points) to 89 s (100 atoms, 12 k-points) on 16 vCPUs (AMD EPYC), summing to 35 min.", "PBEsol+U single point, 5 runs (20 atoms, spin-polarised): from 9 s (32 k-points, light settings) to 21 s (150 k-points) on 4 vCPUs (AMD EPYC), summing to 69 s.", "PBEsol+U single point (20 atoms, 256 k-points, spin-polarised): 13 s on 16 vCPUs (AMD EPYC).", "PBEsol+U search for the lowest filling of the orbitals, 2 runs (20 atoms, 8 k-points, spin-polarised, light settings): 5 to 9 s each on 4 vCPUs (AMD EPYC).", "PBEsol+U relaxation (20 atoms, 72 k-points, spin-polarised, 6 steps): 14 s on 16 vCPUs (AMD EPYC).", "PBEsol+U single point with band energies, 3 runs (20 atoms, 150 k-points, spin-polarised): from 10 s (bands at 7 k-points) to 25 s (bands at 110 k-points) on 16 vCPUs (AMD EPYC), summing to 47 s.", "PBEsol+U DFPT permittivity and Born charges with their ground state (20 atoms, 96 k-points, further k-points of its own for the field's response, spin-polarised): 58 s on 16 vCPUs (AMD EPYC).", "phono3py and FourPhonon, phonon Boltzmann transport with three-phonon scattering and randomly sampled four-phonon processes, after a fit of force constants to given forces (10 atoms, 810 three-phonon q-points): 2.7 min on 16 vCPUs (AMD EPYC).", "Together these used 11 vCPU-hours."]}}